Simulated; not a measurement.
{"formula": "NaCa2ScCl8", "space_group": "P2/m", "property": "orbital make-up of the electronic states", "method": {"name": "r²SCAN+rVV10, with Löwdin's projections of the states", "program": "our DFT code", "known_error": "In our tests on 61 crystals, our DFT code and VASP agreed within 0.05 eV on a centre and 1 point on a share nine times in ten, but another choice of orbitals often changes a share by 10 to 60% of itself, and typically moves a centre by 0.1 eV, or by 0.3 for an early metal's d and 0.7 for a metal's p."}, "notes": ["Our DFT code projects the states on free atoms' orbitals, made orthogonal by Löwdin's method, and our own script averages over energy, so counts and shares are approximate.", "A shell's centre is the mean energy of the middle 80% of its filled states, over all its element's atoms, and its marks are the means around their 10% and 90% points. Its count includes its share of the bonds, so a formally empty shell has one too.", "Energies are from the valence-band top, and states are counted down to −17 eV. A shell may have gaps between its marks, so its centre is a mean and needn't be a level. Weight in a distant band can pull a mark far out, and the centre too.", "The shares of the highest filled and the lowest empty state are means over any states that are degenerate with them. Those within 0.3 eV can differ, since a flatter band nearby can outweigh that state.", "The rest of the states lies in shells that aren't named, such as most elements' outer s, or in no orbital, as between the atoms. Most metals' empty p shells aren't projected on, so their neighbours' counts and shares take in part of that weight.", "The empty d shell of Ca is projected on for the shares, and not for the counts.", "The d shells of Ca and Sc are wide enough to take in part of the neighbours' states, so their weight in the filled states can be too high.", "The remaining notes are on the crystal's structure and ground state.", "The gap of a halide in r²SCAN+rVV10 is typically 25 to 35% too narrow, by our tests."], "structure": {"cell": {"a": 6.021, "b": 8.112, "c": 6.348, "beta": 90.28}, "sites": [["Na", "1a", 0, 0, 0], ["Ca", "2l", 0.5, 0.2466, 0.5], ["Sc", "1b", 0, 0.5, 0], ["Cl", "2m", 0.2624, 0, 0.3385], ["Cl", "2n", 0.2475, 0.5, 0.3257], ["Cl", "4o", 0.2302, 0.2781, 0.8454]], "relaxed_in": "r²SCAN+rVV10", "starting_structure": "a calculated one from the Alexandria database"}, "values": {"filled_shells": {"Sc 3d": {"electrons_per_atom": 1.5, "centre_eV": null, "lower_mark_eV": null, "upper_mark_eV": -1.1}, "Cl 3p": {"electrons_per_atom": 5.7, "centre_eV": -1.24, "lower_mark_eV": -2.4, "upper_mark_eV": -0.3}}, "shares_within_0.3_eV_of_the_valence_band_top_percent": {"Cl 3p": 97, "Ca 3d": 1, "the rest": 1}, "shares_within_0.3_eV_of_the_conduction_band_bottom_percent": {"Sc 3d": 87, "Cl 3p": 8, "Ca 3d": 2, "the rest": 3}, "shares_of_the_highest_filled_state_percent": {"Cl 3p": 98, "Ca 3d": 1, "the rest": 1}, "shares_of_the_lowest_empty_state_percent": {"Sc 3d": 87, "Cl 3p": 8, "Ca 3d": 1, "the rest": 5}}, "ground_state": {"method": "r²SCAN+rVV10", "program": "our DFT code", "energy_above_hull_meV_per_atom": 23, "magnetic_order": "none"}, "notes_on_the_results": {"notes": ["Part of Sc 3d lies far down, among the s bands, which pull its lower mark down to −10.6 eV, and can pull its centre too, which comes out at −2.57 eV, so neither is given as a value."]}, "run_times": {"this_property": ["Our DFT code, r²SCAN+rVV10 single point with density of states, 2 runs (12 atoms, 48 k-points, 567-point k-mesh for the density of states): 14 to 21 s each on 16 vCPUs.", "Of these, the runs added for the analysis of the shells (methods run: r²SCAN+rVV10) used 3.7 vCPU-minutes.", "Of these, the runs added for the analysis of the band edges (methods run: r²SCAN+rVV10) used 5.6 vCPU-minutes.", "A calculation may also rest on runs that weren't added for it."]}}